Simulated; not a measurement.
{"formula": "K4Na2SbAs", "space_group": "P-6m2", "property": "Mössbauer parameters", "of": {"nucleus": "121Sb"}, "method": {"name": "r²SCAN+rVV10", "program": "dft", "known_error": "In our tests its isomer shifts missed 16 measured ones by 0.5 mm/s on average, and its quadrupole couplings missed 83 measured ones of various elements, three of them Sb's, by 10% in the median."}, "notes": ["The parameters are for atoms at rest. Velocities are for the γ ray of 37.13 keV. The coupling is eQVzz, for the ground level's tabulated quadrupole moment Q of −543 mb (Stone, IAEA, INDC(NDS)-0833, 2021).", "The isomer shift is against InSb, from the density at the nucleus by a straight line that is fitted to the measured shifts of 16 sites. In our tests that line put InSb itself at +0.47 mm/s, and not at zero. How well it ranks similar crystals hasn't been tested.", "Spin–orbit coupling is left out, which can move the gradients at and beside Sb. In our tests it moved some heavy elements' by next to nothing, and Bi's in Bi₂Se₃ by over half.", "The remaining notes are on the crystal's structure and ground state.", "Without spin–orbit coupling, a narrow gap in r²SCAN+rVV10 of a compound of Sb, Te, Hg or Tl can be too wide as well as too narrow.", "With spin–orbit coupling a gap in r²SCAN+rVV10 is usually too narrow, so it needn't be nearer the real one than the gap without."], "values": {"sites": {"Sb": {"isomer_shift_mm_per_s": 1.25, "quadrupole_coupling_mm_per_s": -1.45, "Vzz_1e21_V_per_m2": 3.3, "asymmetry": 0, "Vzz_axis": "along c"}}}, "structure": {"cell": {"a": 5.449, "c": 10.658}, "sites": [["K", "2g", 0, 0, 0.3415], ["K", "2h", "1/3", "2/3", 0.1716], ["Na", "1e", "2/3", "1/3", 0], ["Na", "1f", "2/3", "1/3", 0.5], ["Sb", "1a", 0, 0, 0], ["As", "1d", "1/3", "2/3", 0.5]], "relaxed_in": "r²SCAN+rVV10", "starting_structure": "a calculated one from the Open Quantum Materials Database"}, "ground_state": {"method": "r²SCAN+rVV10", "program": "dft", "energy_above_hull_meV_per_atom": 7, "magnetic_order": "none"}, "notes_on_the_results": {"notes": ["By Löwdin's projections, Sb's valence shell holds 1.75 s and 4.81 p electrons, of which the p orbital along the axis of Vzz holds 1.60 electrons, and the two across it 1.61 each on average. These counts move charge from anions to cations, so they compare only between sites with like neighbours, and to about 0.03 electron. In our tests an imbalance of under 0.2 electron followed the gradient poorly. In a few test crystals an s electron was worth about −19 mm/s of shift, and a p electron +1."]}, "run_times": {"this_property": ["r²SCAN+rVV10 single point with electric field gradients (8 atoms, 196 k-points): 14 s on 4 vCPUs (AMD EPYC).", "r²SCAN+rVV10 single point (8 atoms, 196 k-points): 13 s on 4 vCPUs (AMD EPYC).", "Together these used 1.8 vCPU-minutes."]}}